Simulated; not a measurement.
{"formula": "Nb2Ir2InSb", "space_group": "I-42d", "property": "electronic permittivity and Born charges", "method": {"name": "HSE06 perturbation theory, with the ions held, on the structure from r²SCAN", "program": "dft", "known_error": "In our tests of HSE06 on 19 crystals without moments, the electronic permittivity was typically 2% from the measured one, and at worst 35% too low."}, "notes": ["The structure's stability wasn't tested in HSE06.", "The values leave out spin–orbit coupling.", "The remaining notes are on the crystal's structure and ground state.", "In an intermetallic compound, boride, carbide or silicide of a transition metal, the gap in r²SCAN can be too wide as well as too narrow."], "caution": "Some of these results are doubtful; see the notes after them.", "values": {"electronic_permittivity": null, "refractive_index": null, "principal_refractive_indices": null, "birefringence": null, "reflectance_below_the_gap": null, "electronic_polarisability_Å3_per_formula_unit": null, "electronic_permittivity_tensor": null, "born_charges_e": null}, "structure": {"cell": {"a": 6.198, "c": 12.418}, "sites": [["Nb", "8c", 0, 0, 0.2465], ["Ir", "8d", 0.2589, 0.25, 0.125], ["In", "4a", 0, 0, 0], ["Sb", "4b", 0, 0, 0.5]], "relaxed_in": "r²SCAN", "starting_structure": "a calculated one from the Open Quantum Materials Database"}, "ground_state": {"method": "r²SCAN", "program": "dft", "energy_above_hull_meV_per_atom": 0, "magnetic_order": "none"}, "notes_on_the_results": {"notes": ["The numbers that follow are only as calculated, and are too unsure to count as results. The response to a field didn't converge with the k-points of our usual mesh, and no finer one was run.", "Electronic permittivity ε∞, with the ions held: 17.44 in the plane of a and b and 17.33 along c, with a mean of 17.41. Well below the gap and above the vibrations, the mean gives a refractive index of 4.172, and the birefringence is 0.014, with the lower index for a field along c.", "Born charges in e, as means over directions: Nb +4.66 (principal values +4.26, +4.60 and +5.13), Ir −6.45, In +1.35, Sb +2.23.", "Where the gap without exact exchange is narrow or closed, as it is here, HSE06's electronic permittivity can be far off."]}, "run_times": {"this_property": ["HSE06 single point (12 atoms, 32 k-points): 37 s on 16 vCPUs (Intel Xeon).", "HSE06 DFPT permittivity and Born charges with their ground state (12 atoms, 32 k-points): 13 min on 16 vCPUs (AMD EPYC).", "Together these used 3.7 vCPU-hours."]}}